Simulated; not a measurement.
{"formula": "BaCuScTe2Se", "space_group": "Cmcm", "property": "electronic permittivity and Born charges", "method": {"name": "HSE06 perturbation theory, with the ions held, on the structure from r²SCAN+rVV10", "program": "dft", "known_error": "In our tests of HSE06 on 19 crystals without moments, the electronic permittivity was typically 2% from the measured one, and at worst 35% too low."}, "notes": ["The structure's stability wasn't tested in HSE06.", "The values leave out spin–orbit coupling.", "The remaining notes are on the crystal's structure and ground state.", "r²SCAN+rVV10 puts Cu's and Ag's filled d levels too high, so such a compound's gap is typically 0.6 to 1.1 eV too narrow, and can close.", "With spin–orbit coupling a gap in r²SCAN+rVV10 is usually too narrow, so it needn't be nearer the real one than the gap without."], "caution": "Some of these results are doubtful; see the notes after them.", "values": {"electronic_permittivity": null, "refractive_index": null, "principal_refractive_indices": null, "birefringence": null, "reflectance_below_the_gap": null, "electronic_polarisability_Å3_per_formula_unit": null, "electronic_permittivity_tensor": null, "born_charges_e": null}, "structure": {"cell": {"a": 4.225, "b": 14.522, "c": 10.556}, "sites": [["Ba", "4c", 0, 0.2656, 0.25], ["Cu", "4c", 0, 0.5277, 0.25], ["Sc", "4a", 0, 0, 0], ["Te", "8f", 0, 0.3652, 0.5535], ["Se", "4c", 0, 0.9393, 0.25]], "relaxed_in": "r²SCAN+rVV10", "starting_structure": "a calculated one from the Open Quantum Materials Database"}, "ground_state": {"method": "r²SCAN+rVV10", "program": "dft", "energy_above_hull_meV_per_atom": 4, "magnetic_order": "none"}, "notes_on_the_results": {"notes": ["Those differ slightly, which adds to the error of any difference between the runs, and can by itself fail a check.", "The numbers that follow are only as calculated, and are too unsure to count as results. The response to a field didn't converge with the k-points of our usual mesh, and no finer one was run.", "Electronic permittivity ε∞, with the ions held: 8.30 along a, 7.34 along b and 8.05 along c, with a mean of 7.90. Well below the gap and above the vibrations, the mean gives a refractive index of 2.810, and the birefringence is 0.171.", "Born charges in e, as means over directions: Ba +2.93 (principal values +2.38, +2.75 and +3.66), Cu +0.56, Sc +3.89 (principal values +2.44, +4.52 and +4.72), Te −2.43 (principal values −2.88, −2.51 and −1.90), Se −2.53 (principal values −3.62, −2.03 and −1.92).", "Where the gap without exact exchange is narrow or closed, as it is here, HSE06's electronic permittivity can be far off."]}, "run_times": {"this_property": ["HSE06 single point (12 atoms, 24 k-points): 39 s on 16 vCPUs (Intel Xeon).", "HSE06 DFPT permittivity and Born charges with their ground state (12 atoms, 24 k-points): 26 min on 32 vCPUs (Intel Xeon).", "r²SCAN DFPT permittivity and Born charges with their ground state (12 atoms, 24 k-points): 2.5 min on 16 vCPUs (Intel Xeon).", "r²SCAN DFPT permittivity and Born charges with their ground state (12 atoms, 96 k-points, 324-point k-mesh for the density and further k-points of its own for the field's response): 2.6 min on 16 vCPUs (AMD EPYC).", "Together these used 16 vCPU-hours."]}}